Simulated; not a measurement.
{"formula": "BaMgCdAs2", "space_group": "P3m1", "property": "refractive index and optical absorption", "method": {"name": "r²SCAN+rVV10 by independent particles, moved to HSE06's gap, without excitons, local fields, phonons or spin–orbit coupling", "program": "dft", "known_error": "In our tests on 54 crystals with direct gaps over 1.2 eV, it missed the refractive index measured below the gap by 3% on average, while Abbe numbers were about a quarter too high, and absorption near the edge was often only half the measured."}, "notes": ["The onsets share the error of HSE06's gap. In our tests on 150 semiconductors to which it gave 1 to 4 eV, HSE06 missed the measured gap by 0.3 eV on average, and was up to about 1 eV too narrow in ionic ones."], "caution": "Some of these results are doubtful; see the notes after them.", "values": {"refractive_index_at_long_wavelengths": 3.05, "electronic_permittivity": 9.3, "refractive_index_at_589_nm": 3.62, "refractive_index_at_589_nm_by_polarisation": {"across c": 3.6, "along c": 3.65}, "birefringence_at_long_wavelengths": 0.013, "birefringence_at_589_nm": 0.043, "abbe_number": null, "onset_of_direct_absorption_at_1_per_μm_eV": 1.4, "onset_above_band_gap_eV": 0.09, "onset_of_direct_absorption_at_10_per_μm_eV": 2.41, "direct_absorption_at_589_nm_per_μm": 5.5, "efficiency_of_an_ideal_solar_cell_0.5_μm_thick_by_direct_absorption_percent": 30.2}, "structure": {"cell": {"a": 4.493, "c": 7.704}, "sites": [["Ba", "1a", 0, 0, 0], ["Mg", "1b", "1/3", "2/3", 0.3801], ["Cd", "1c", "2/3", "1/3", 0.6287], ["As", "1b", "1/3", "2/3", 0.7352], ["As", "1c", "2/3", "1/3", 0.2713]], "relaxed_in": "r²SCAN+rVV10", "starting_structure": "a calculated one from the Open Quantum Materials Database"}, "ground_state": {"method": "r²SCAN+rVV10", "program": "dft", "energy_above_hull_meV_per_atom": 0, "magnetic_order": "none"}, "notes_on_the_results": {"notes": ["Every transition is moved up by 0.28 eV, which makes the least direct gap 1.31 eV, as in HSE06. That is also its band gap.", "The transition across r²SCAN+rVV10's least direct gap, at Γ, is allowed: its Kane energy 2|p|²/m is 5.87 eV, as a mean over polarisations (8.8 across c and 0.00 along c). That is summed over the 2 transitions within about 0.03 eV of the lowest. Another strong transition lies only 0.13 eV higher, and isn't counted.", "Some polarisation reaches 1 per μm at 1.36 eV, and at 1.50 eV all of them do, a spread of 0.14 eV. By axis, it is first reached at 1.36 eV across c and 1.50 eV along c.", "Up to 8 eV, the mean ε₂, smoothed by 0.1 eV, has peaks of 13 at 3.5 eV and 13 at 5.1 eV.", "Light of 589 nm lies above the direct gap, so the index there is the real part of a complex one, which we haven't tested and which can change fast with the wavelength. The mean index rises by 0.6219 from 656 to 486 nm, for an Abbe number of 4.2, which doesn't count, since the crystal absorbs at or near those wavelengths.", "Sunlight (AM1.5G) offers 35.6 mA/cm² above the band gap of 1.31 eV, of which a film 500 nm thick on a mirror, with no reflection at its front, absorbs 32.4. With only the radiative loss of a perfect absorber with that gap, a film's efficiency would be 30.2%.", "Spin–orbit coupling, which is left out, narrows the band gap by 0.09 eV, and may move the onsets by as much.", "The remaining notes are on the crystal's structure and ground state.", "At its size, the gap in r²SCAN+rVV10 is typically 20 to 40% too narrow, by our tests, and can be under half the real one."]}, "run_times": {"this_property": ["HSE06 single point with band energies (5 atoms, 144 k-points, bands at 1 k-point): 20 s on 16 vCPUs (Intel Xeon).", "r²SCAN+rVV10 single point with independent-particle optics (5 atoms, 196 k-points, 65 bands, k·p interpolation between the k-points): 60 s on 4 vCPUs (Intel Xeon).", "r²SCAN+rVV10 single point with independent-particle optics (5 atoms, 196 k-points, 1 k-point for the optics, 14 empty bands): 21 s on 4 vCPUs (Intel Xeon).", "Together these used 11 vCPU-minutes."]}}